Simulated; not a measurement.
{"formula": "Ba2Au3ZnIn4", "space_group": "P-4m2", "property": "Bader charges", "method": {"name": "r²SCAN, with Bader's analysis of the density", "program": "our DFT code", "known_error": "In our tests on over 100 crystals, our DFT code's and VASP's mean charges of an element differed by 0.01 e in the median, and by about 0.3 e at most, in perchlorates, where our DFT code's match a calculation with all the electrons."}, "notes": ["Sites are numbered by element in the order of the structure's list, and are given only where an element's atoms differ by 0.05 e or more.", "A Bader charge is not an oxidation state: in a salt it's usually smaller, and in an alloy it also counts how the atoms share the space.", "Our own script averages the atoms' charges, and gives any maximum of the density on a bond between two like atoms of a non-metal or metalloid to those atoms.", "Electrons between the atoms, as in an electride, count as an atom's unless the density has a maximum there.", "The values leave out spin–orbit coupling."], "values": {"mean_charges_e": {"Ba": 1.31, "Au": -1.11, "Zn": -0.19, "In": 0.23}, "charges_of_unlike_sites_e": {"Au1": -0.99, "Au2": -1.18, "In1": 0.35, "In2": 0.34, "In3": 0.12}, "mean_basin_volumes_Å3": {"Ba": 27.6, "Au": 29.9, "Zn": 21.1, "In": 23.9}}, "structure": {"cell": {"a": 4.796, "c": 11.375}, "sites": [["Ba", "2g", 0, 0.5, 0.2445], ["Au", "1a", 0, 0, 0], ["Au", "2g", 0, 0.5, 0.6318], ["Zn", "1b", 0.5, 0.5, 0], ["In", "1c", 0.5, 0.5, 0.5], ["In", "1d", 0, 0, 0.5], ["In", "2g", 0, 0.5, 0.876]], "relaxed_in": "r²SCAN", "starting_structure": "a calculated one from the Alexandria database"}, "ground_state": {"method": "r²SCAN", "program": "our DFT code", "energy_above_hull_meV_per_atom": 28, "magnetic_order": "none"}, "run_times": {"this_property": ["Our DFT code, r²SCAN single point with Bader charges (10 atoms, 384 k-points): 48 s on 4 vCPUs (AMD EPYC)."]}}